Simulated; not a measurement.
{"formula": "Na9O2Br3", "space_group": "P-3m1", "property": "spin–orbit splittings at the band edges", "method": {"name": "r²SCAN with spin–orbit coupling", "program": "dft", "known_error": "In our tests on 11 semiconductors with no atom heavier than tellurium, r²SCAN's split-off energies were typically 5% under the measured ones (in Carrier and Wei, arXiv:cond-mat/0403409), while its gaps are usually too narrow, and its spin splittings have had only one test against measurement (Sakano et al., arXiv:1205.3005)."}, "notes": ["The bands, and so the gap, were made self-consistent with spin–orbit coupling, with no atom moved.", "The crystal has an inversion, which with time reversal keeps every level twofold, so no band's spins are split."], "values": {"r²SCAN_gap_without_the_coupling_eV": 0.79, "r²SCAN_gap_with_the_coupling_eV": 0.79, "valence_top_at": "H", "conduction_bottom_at": "A", "valence_spin_splitting_meV": 0, "valence_spin_splitting_coefficient_α_eV_Å": 0, "conduction_spin_splitting_meV": 0, "conduction_spin_splitting_coefficient_α_eV_Å": 0}, "structure": {"cell": {"a": 6.589, "c": 8.126}, "sites": [["Na", "3e", 0.5, 0, 0], ["Na", "6i", 0.1726, 0.8274, 0.3205], ["O", "2d", "1/3", "2/3", 0.1602], ["Br", "1a", 0, 0, 0], ["Br", "2d", "1/3", "2/3", 0.6829]], "relaxed_in": "r²SCAN", "starting_structure": "a calculated one from the Alexandria database"}, "ground_state": {"method": "r²SCAN", "program": "dft", "energy_above_hull_meV_per_atom": 76, "magnetic_order": "none"}, "notes_on_the_results": {"notes": ["Without the coupling, neither edge is a threefold level that lies clear of the other bands, so no split-off energy is given.", "The remaining notes are on the crystal's structure and ground state.", "At its size, the gap in r²SCAN is typically 20 to 40% too narrow, by our tests, and can be under half the real one."]}, "run_times": {"this_property": ["r²SCAN+SOC single point with band energies (14 atoms, 4×4×4 k-mesh, with a search for the band edges over many further k-points): 8 s on 16 vCPUs (Intel Xeon)."]}}